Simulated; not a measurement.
{"formula": "Hf2TiFe3", "space_group": "P4/mmm", "property": "orbital make-up of the electronic states", "method": {"name": "r²SCAN, with Löwdin's projections of the states", "program": "our DFT code", "known_error": "In our tests on 61 crystals, our DFT code and VASP agreed within 0.05 eV on a centre and 1 point on a share nine times in ten, but another choice of orbitals often changes a share by 10 to 60% of itself, and typically moves a centre by 0.1 eV, or by 0.3 for an early metal's d and 0.7 for a metal's p."}, "notes": ["Our DFT code projects the states on free atoms' orbitals, made orthogonal by Löwdin's method, and our own script averages over energy, so counts and shares are approximate.", "A shell's centre is the mean energy of the middle 80% of its filled states, over all its element's atoms, and its marks are the means around their 10% and 90% points. Its count includes its share of the bonds, so a formally empty shell has one too.", "Energies are from the Fermi level, and states are counted down to −12 eV, or −17 for Hf 5d and Ti 3d. A shell may have gaps between its marks, so its centre is a mean and needn't be a level. Weight in a distant band can pull a mark far out, and the centre too.", "Densities of states are of both spins, and are converged to about 5%, except beside narrow peaks and in dips. Those at the Fermi level are averaged over about 0.1 eV, so beside a steep edge they take in its tail.", "The rest of the states lies in shells that aren't named, such as most elements' outer s, or in no orbital, as between the atoms. Most metals' empty p shells aren't projected on, so their neighbours' counts and shares take in part of that weight.", "These states are calculated without spin–orbit coupling, which would split Hf 5d.", "The remaining notes are on the crystal's structure and ground state.", "r²SCAN puts the magnetic metals Cr, Fe and Co too low in energy beside many of their compounds, so one that has been made can seem unstable, most of all where that element is among its competing phases."], "caution": "The crystal's structure or ground state is in some doubt; see the notes after the results.", "values": {"filled_shells": {"Hf 5d": {"electrons_per_atom": 3.2, "centre_eV": -2.56, "lower_mark_eV": -4.2, "upper_mark_eV": -1.1}, "Ti 3d": {"electrons_per_atom": 2.9, "centre_eV": -2.07, "lower_mark_eV": -3.6, "upper_mark_eV": -0.9}, "Fe 3d": {"electrons_per_atom": 7.0, "centre_eV": -1.75, "lower_mark_eV": -3.2, "upper_mark_eV": -0.8}}, "states_at_the_fermi_level_per_eV_per_atom": 0.31, "mean_states_per_eV_per_atom_in_ranges_from_the_fermi_level": {"−1.5 to 0 eV": 1.33, "−0.3 to 0 eV": 0.27, "0 to 0.3 eV": 0.38, "0 to 1.5 eV": 0.87}, "shares_at_the_fermi_level_percent": {"Fe 3d": 52, "Hf 5d": 15, "Ti 3d": 13, "the rest": 20}, "states_at_the_fermi_level_per_eV_per_atom_of_its_element": {"Hf 5d": 0.14, "Ti 3d": 0.25, "Fe 3d": 0.33}}, "structure": {"cell": {"a": 3.081, "c": 9.179}, "sites": [["Hf", "2g", 0, 0, 0.3284], ["Ti", "1a", 0, 0, 0], ["Fe", "1d", 0.5, 0.5, 0.5], ["Fe", "2h", 0.5, 0.5, 0.1565]], "relaxed_in": "r²SCAN", "starting_structure": "a calculated one from the Alexandria database"}, "ground_state": {"method": "r²SCAN", "program": "our DFT code", "energy_above_hull_meV_per_atom": 74, "magnetic_order": "ferrimagnetic", "kind_of_order_is_decided_in_this_method": false}, "notes_on_the_results": {"notes": ["Within 1.5 eV of the Fermi level the density of states, per eV and atom and averaged over about 0.1 eV, is highest (2.74) at −1.40 eV. It stays above half of that from −2.28 to −0.83 eV, which reaches beyond those 1.5 eV. Within 1.5 eV of the Fermi level it is lowest (0.26) at −0.15 eV.", "The remaining notes are on the crystal's structure and ground state.", "DFT often gives a metal weak moments that the real one lacks, so this one's may not be real."]}, "run_times": {"this_property": ["Our DFT code, r²SCAN single point with density of states (6 atoms, 576 k-points, 3,087-point k-mesh for the density of states, spin-polarised): 34 s on 16 vCPUs (AMD EPYC)."]}}